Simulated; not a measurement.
{"series": "Hf0.5Zr0.5O2 with 2 X on cation sites, in a cell of 32 formula units, as a (111) film at -2% strain", "what_changes": "the element X", "about": "These values are gathered from the members' own records, and the series may have further members that aren't given here. A pair of members is compared in the methods that have both. The methods disagree on it if two put it in opposite orders, each by more than any stated margin, and it's otherwise too close to tell if one is within that margin. Signs are counted likewise. A percentage is null where the mean size is within the margin. Agreement between methods doesn't show that they're right.", "quantities": [{"quantity": "the monoclinic (P2₁/c) phase's energy over that of the polar phase in the film's named orientation, in meV per formula unit"}, {"quantity": "the tetragonal (P4₂/nmc) phase's energy over that of the polar phase in the film's named orientation, in meV per formula unit"}, {"quantity": "the best-oriented polar phase's energy over that of the polar phase in the film's named orientation, in meV per formula unit"}, {"quantity": "the polar phase's gap, in eV", "methods_and_checks": ["DFT, from structures that the learned potential PET-MAD proposed. Each semilocal functional has its own relaxations, and any other method is a single point on those of r²SCAN+rVV10. A film is a bulk cell, strained from its own composition's stress-free polar phase. The gap counts a defect's level. The nearest checks against measurements follow. The HSE06 gap, against a film of Hf0.5Zr0.5O2: 6% too high on 1 value (mark 10%). This met our marks."], "agreement": {"margin": 0.03, "all methods": {"on_each_pair's_order": {"agree": 9, "disagree": 1}}}}, {"quantity": "the barrier to uniform reversal by the tetragonal structure, in meV per formula unit"}, {"quantity": "the barrier to uniform reversal across the cation planes, in meV per formula unit"}, {"quantity": "the barrier on the lowest free path found, in meV per formula unit"}, {"quantity": "the polarisation that reverses by the tetragonal structure, in μC/cm²", "methods_and_checks": ["DFT, from structures that the learned potential PET-MAD proposed. Each semilocal functional has its own relaxations, and any other method is a single point on those of r²SCAN+rVV10. A film is a bulk cell, strained from its own composition's stress-free polar phase. The nearest checks against measurements follow, for r²SCAN+rVV10. The polarisation by the tetragonal route, against spontaneous ones inferred from Y-doped HfO2 films: 12% off on 3 values (mark 20%). This met our marks. That polarisation, against √3 times the remanent one of (111) HfO2 films with Ce, Y or Zr: 2.1 times as large on 5 values (mark 20%); the changes are 46% off; 2 of 2 go the right way. This missed our marks. A remanent value counts only the part of a film that is polar and switches."], "agreement": {"all methods": {"on_each_pair's_order": {"agree": 10, "disagree": 0}}}}, {"quantity": "the polarisation that reverses across the cation planes, in μC/cm²", "methods_and_checks": ["DFT, from structures that the learned potential PET-MAD proposed. Each semilocal functional has its own relaxations, and any other method is a single point on those of r²SCAN+rVV10. A film is a bulk cell, strained from its own composition's stress-free polar phase. The nearest checks against measurements follow, for r²SCAN+rVV10. The polarisation by the tetragonal route, against spontaneous ones inferred from Y-doped HfO2 films: 12% off on 3 values (mark 20%). This met our marks. That polarisation, against √3 times the remanent one of (111) HfO2 films with Ce, Y or Zr: 2.1 times as large on 5 values (mark 20%); the changes are 46% off; 2 of 2 go the right way. This missed our marks. A remanent value counts only the part of a film that is polar and switches."], "agreement": {"all methods": {"on_each_pair's_order": {"agree": 5, "disagree": 0, "too_close_to_tell": 1}}}}]}